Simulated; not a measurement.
{"formula": "PaMn2Si2C", "space_group": "P4/mmm", "property": "magnetic ground state among collinear orders", "method": {"name": "r²SCAN", "program": "dft", "known_error": "On metals of V to Ni other than oxides and halides in our tests, it told rightly whether a magnet has a net moment or is an antiferromagnet in 82 of 96, made strong magnets' net moments 14% too large on average, and gave moments to 13 of 22 that have no magnetic order. Its competing phases and elements may have used any of our builds. Put on one zero, their energies agreed within 0.13 meV per atom in nine of ten, but about one magnetic run in fifty ended in another state."}, "notes": ["The moments are spins alone, and a site's is that within a sphere whose radius is about 0.4 of its atom's shortest bond.", "The values with spin–orbit coupling rest on a further run, with no atom moved and the spins started along c. All the others leave it out.", "Few compounds of Pa have been made, so a missing competing phase is likelier than usual.", "Plain r²SCAN's moments in the antiferromagnetic metals that we tested were about right where the measured ones are large, but 1 to 2 μB too high where those are about 2 μB or less. Plain r²SCAN also gives moments, small or large, to many metals that have no magnetic order.", "DFT can miss strong correlation in the 5f bands of protactinium, so the real states at the Fermi level may be quite different."], "caution": "Some of these results are doubtful; see the notes after them.", "values": {"magnetic_order": "antiferromagnetic", "kind_of_order_is_decided_in_this_method": true, "net_moment_μB_per_formula_unit": 0.0, "site_moments_μB": {"Mn": [2.29, -2.29]}, "with_spin_orbit": {"sizes_of_spin_moments_μB": {"Mn": 2.29}}, "without_it_on_the_same_k_points": {"sizes_of_spin_moments_μB": {"Mn": 2.29}}, "list_of_orders": [{"order": "spins opposed in half of the Mn–Mn pairs at 2.85 Å, all of the other Mn–Mn pairs at 4.03 Å and half of the Mn–Mn pairs at 5.08 Å", "energy_meV_per_magnetic_atom": -50}, {"order": "the ground state's order (spins opposed in half of the Mn–Mn pairs at 2.85 Å, all of the other Mn–Mn pairs at 4.03 Å and none of the Mn–Mn pairs at 5.08 Å)", "energy_meV_per_magnetic_atom": -48}, {"order": "spins opposed in half of the Mn–Mn pairs at 2.85 Å, all of the other Mn–Mn pairs at 4.03 Å and all of the Mn–Mn pairs at 5.08 Å", "energy_meV_per_magnetic_atom": -45}, {"order": "parallel spins", "energy_meV_per_magnetic_atom": 0}, {"order": "spins opposed in all of the Mn–Mn pairs at 2.85 Å, none of the other Mn–Mn pairs at 4.03 Å and none of the Mn–Mn pairs at 5.08 Å", "energy_meV_per_magnetic_atom": 82}]}, "structure": {"cell": {"a": 3.998, "c": 5.166}, "sites": [["Pa", "1a", 0, 0, 0], ["Mn", "2e", 0, 0.5, 0.5], ["Si", "2h", 0.5, 0.5, 0.2245], ["C", "1b", 0, 0, 0.5]], "relaxed_in": "r²SCAN", "starting_structure": "a calculated one from the Alexandria database"}, "ground_state": {"method": "r²SCAN", "program": "dft", "energy_above_hull_meV_per_atom": 4}, "notes_on_the_results": {"notes": ["By their coarse meshes of k-points, the list's energies can be several meV off.", "Spins are opposed in half of the Mn–Mn pairs at 2.83 Å and in all at 4.00 Å. The spins form alternating (110) layers, 2.8 Å apart.", "This is the lowest state found from 15 collinear starts. The list's distances and energies, per Mn, are from rougher runs with fewer k-points, on the structure relaxed from parallel spins. With the two compared states relaxed and with the full k-points, this state lies 64 meV per Mn below parallel spins. The order that is lowest in the list ends 1.4 meV per Mn above this one. The list leaves out further states, from −1.9 up.", "In its magnetic order, a distortion strains the crystal by up to 0.3%, which is averaged out in the structure that is given."]}}